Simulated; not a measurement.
{"formula": "Li2NpZr2S6", "space_group": "C2/m", "property": "plasma frequency and Fermi velocity", "method": {"name": "r²SCAN", "program": "The DFT code and BoltzTraP2 26.3.1", "known_error": "In our tests on 28 metals, its plasma frequencies missed the measured ones by 13% in the median and were mostly too high, most of all in the magnets Fe and FeSn, at 1.7 and 2.6 times the measured."}, "notes": ["BoltzTraP2 interpolated the bands from 330 irreducible k-points. The sums over the Fermi surface are at 300 K, without spin–orbit coupling. The plasma frequency is Drude's, unscreened. All electrons are taken to have one mean free path λ, which isn't calculated. Correlations that make electrons heavier are left out.", "In reality an actinide's 5f bands are much changed by spin–orbit coupling and by correlation, which are left out, so these figures are only a rough guide wherever those bands reach the Fermi level.", "These are the figures of the magnetic order that is given, and can change much with that order.", "The remaining notes are on the crystal's structure and ground state.", "A partly filled 5f shell has several states in r²SCAN, and a calculation can end in one that is up to 0.1 eV per atom above the lowest, with another gap and another ranking of the magnetic orders. In our tests, r²SCAN's volumes for metals with moments on uranium, plutonium or americium ran from 6% too small to 15% too large.", "The ground state's moments on neptunium are the spins alone, without the orbital moments that spin–orbit coupling brings. The real moments on neptunium, and their order, may be quite different, and in many such metals they vanish.", "r²SCAN can give a metal moments that are too large, or that the real one lacks, and can choose the wrong order."], "caution": "The crystal's structure or ground state is in some doubt; see the notes after the results.", "values": {"plasma_frequency_eV": 1.88, "rms_fermi_velocity_1e5_m_per_s": 2.88, "resistivity_times_mean_free_path_1e-16_ohm_m2": 43.6, "lowest_plasma_frequency_eV": 1.22, "highest_plasma_frequency_eV": 2.14, "resistivity_times_mean_free_path_along_best_axis_1e-16_ohm_m2": 33.5, "resistivity_times_mean_free_path_along_worst_axis_1e-16_ohm_m2": 85.1}, "structure": {"cell": {"a": 6.507, "b": 11.396, "c": 6.544, "beta": 109.6}, "sites": [["Li", "4g", 0, 0.168, 0], ["Np", "2c", 0, 0, 0.5], ["Zr", "4h", 0, 0.3354, 0.5], ["S", "4i", 0.2675, 0, 0.2526], ["S", "8j", 0.2456, 0.322, 0.2567]], "relaxed_in": "r²SCAN", "starting_structure": "a calculated one from the Alexandria database"}, "ground_state": {"method": "r²SCAN", "program": "dft", "energy_above_hull_meV_per_atom": 58, "magnetic_order": "antiferromagnetic"}, "notes_on_the_results": {"notes": ["The plasma frequency is 2.14 eV at 8° from a, 2.12 along b and 1.22 at 8° from the normal to the ab plane, with a root mean square of 1.88. On their own k-mesh, these sums have 0.34 states per eV and atom at the Fermi level.", "The resistivity times λ is 33.5 × 10⁻¹⁶ Ω m² at 9° from a, 36.8 along b and 85.1 at 9° from the normal to the ab plane, with a harmonic mean of 43.6.", "The remaining notes are on the crystal's structure and ground state.", "The ground state's Fermi level lies about 0.5 eV above a gap of about 0.4 eV, with 2 electrons between them for every 22 atoms. DFT can miss strong correlation in the 5f bands of neptunium, so the real states at the Fermi level may be quite different."]}, "run_times": {"this_property": ["r²SCAN single point with band energies, 5 runs (22 atoms, 256 k-points, spin-polarised): from 2.0 min (bands at 141 k-points) to 3.9 min (bands at 320 k-points) on 16 vCPUs (Intel Xeon), summing to 14 min.", "BoltzTraP2, band interpolation and Boltzmann transport, 3 runs (22 atoms, 12 bands): from 3 s (330 irreducible k-points) to 5 s (141 irreducible k-points) on 4 vCPUs (AMD EPYC), summing to 12 s.", "Together these used 3.8 vCPU-hours."]}}